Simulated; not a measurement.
{"formula": "V6IrAu", "space_group": "Pm-3", "property": "magnetic moments under pressure", "method": {"name": "r²SCAN, from cells of slightly less and more volume with the shape and atoms relaxed, at 0 K", "program": "dft", "known_error": "In our tests of r²SCAN on three strongly magnetic metals, the net moment's fall with pressure was within 12% of the measured one in two of them, but three times too small in YFe₂, and in 29 crystals whose d ln m/d ln V was 1 or more, another meta-GGA found no magnetic order in half, and typically differed by a factor of two in the rest."}, "notes": ["The values leave out spin–orbit coupling."], "caution": "The crystal's structure or ground state is in some doubt; see the notes after the results.", "values": {"log_moment_slope_with_log_volume": 12.4, "hydrostatic_bulk_modulus_GPa": 198}, "structure": {"cell": {"a": 4.803}, "sites": [["V", "6f", 0.2436, 0, 0.5], ["Ir", "1a", 0, 0, 0], ["Au", "1b", 0.5, 0.5, 0.5]], "relaxed_in": "r²SCAN", "starting_structure": "a calculated one, made by putting other elements into a structure from the Materials Project or the Crystallography Open Database and relaxing it with the learned potential PET-OMat"}, "ground_state": {"method": "r²SCAN", "program": "dft", "energy_above_hull_meV_per_atom": 28, "magnetic_order": "antiferromagnetic", "kind_of_order_is_decided_in_this_method": false}, "notes_on_the_results": {"notes": ["With 2% less and more volume (steps of 0.02 in ln V), and the shape and atoms relaxed, in the same magnetic order, the pressure changes by +4.21 and −3.72 GPa, which is a bulk modulus of 198 GPa.", "The integral of the spin density's size, which is 0.44 μB per atom, changes by −24.95% when squeezed and by +24.50% when stretched, so d ln m/d ln V is 12.36.", "The remaining notes are on the crystal's structure and ground state.", "The magnetic order is undecided, since the lowest states are too close to rank with confidence. DFT often gives a metal weak moments that the real one lacks, so this one's may not be real."]}, "run_times": {"this_property": ["r²SCAN relaxation in a fixed cell, 6 runs (8 atoms, 864 k-points, spin-polarised): from 25 s (1 step) to 76 s (3 steps) on 16 vCPUs, summing to 4.5 min."]}}